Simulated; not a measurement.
{"subject": "Zn₂SnO₄ with Ce on 6.25% of the Zn sites (1.5×10²¹ cm⁻³)", "series": ["Dopants on 6.25% of the Zn sites of Zn₂SnO₄ (1.5×10²¹ cm⁻³)", "Ce on Zn in Zn₂SnO₄"], "host": {"name": "Zn₂SnO₄", "space_group": "P4_122", "conventional_vectors_ang": {"a": [6.133, 0.0, 0.0], "b": [0.0, 6.133, 0.0], "c": [0.0, 0.0, 8.615]}, "about": "Its lattice was relaxed beforehand in our DFT code, with r²SCAN. It's an inverse spinel with its octahedral Zn and Sn ordered.", "conduction_edge_at": "Γ", "valence_edge_at": "0.56 of the way from Γ to Z"}, "cell": {"about": "One neutral dopant in a periodic cell with the undoped lattice, so the dopants form an ordered array, all of them substitutional, with no pairs, clusters or compensating defects. It doesn't show whether so much can be dissolved, or how much of it would be active in a real sample. In particular, one neutral dopant can't form a negative DX centre by taking another's electron.", "formula": "Zn15Sn8O32Ce", "nearest_dopants_apart_ang": 8.7, "vectors_ang": [[6.133, 6.133, 0.0], [-6.133, 6.133, 0.0], [0.0, 6.133, 8.615]]}, "structure": {"method": "r²SCAN in VASP 6.6.1 (our patched build), on a k-mesh of 3×3×3, through Γ, with our own optimiser. PBEsol first relaxed 12 starts with no symmetry in a cell of 56 atoms: the dopant on each of the 2 distinct sites, and on the best one or two, with its neighbours moved out or in, with a bond broken in either of two ways, and shaken. r²SCAN then relaxed the lowest few there, each with the symmetry that it nearly had, and the best once more with no symmetry and a bond stretched. That search was repeated in a cell of 28 atoms, where free electrons cost more, and its best form, if new, was tried too. A form with less symmetry is taken only if it's lower by about 0.03 eV. In r²SCAN, a dopant whose valence differs from the replaced atom's began with a moment, and unless one is given lost it, or was lower without it. A hybrid's own relaxation, which wasn't run, might trap a carrier that this leaves free. On a k-mesh of 4×4×4, shifted off Γ, the best form's forces were large, so it was relaxed again there. The other forms' energies are from before that, on the first mesh.", "known_error": "The search can miss a lower form for a dopant with two or more spare electrons. ", "site": "Zn 4c, beside 4 O", "point_group": "2", "keeps_the_site's_symmetry": true, "dopant's_move_ang": 0.05, "bonds_ang": ["O 2.189", "O 2.189", "O 2.236", "O 2.236"], "moment_bohr_magnetons": 1.03, "the_replaced_atom's_bonds_ang": ["O 1.973", "O 1.973", "O 2.016", "O 2.016"], "atoms_near_the_dopant_ang": ["Ce 0.000 0.000 0.000", "O 0.032 -1.772 1.285", "O -1.772 0.032 -1.285", "O 1.856 0.023 -1.246", "O 0.023 1.856 1.246", "O -1.577 3.003 -1.025", "O 3.003 -1.577 1.025", "O -1.563 -3.023 -1.000", "O -3.023 -1.563 1.000", "O -1.442 0.063 3.244", "O 0.063 -1.442 -3.244", "O 1.371 0.083 3.276", "O 0.083 1.371 -3.275", "O 3.000 1.667 0.982", "O 1.667 3.000 -0.982", "Zn -3.028 -1.547 -1.120", "Zn -1.547 -3.028 1.120", "O -3.052 1.638 0.955", "O 1.638 -3.052 -0.955", "Sn -3.057 1.593 -1.147", "Sn 1.593 -3.057 1.147", "Zn -1.557 -0.180 -3.294", "Zn -0.180 -1.557 3.294", "Sn 1.611 -0.108 -3.295", "Sn -0.108 1.611 3.295", "Zn 3.055 0.035 2.174", "Zn 0.035 3.055 -2.174", "Zn -3.080 0.031 2.160", "Zn 0.031 -3.080 -2.160", "Sn 3.250 1.575 -1.107", "Sn 1.575 3.250 1.107", "Zn 3.304 -1.523 -1.082", "Zn -1.523 3.304 1.082"], "other_forms": [{"energy_over_it_eV": 0.85, "site": "Zn 4a, beside 6 O", "point_group": "2", "keeps_the_site's_symmetry": true, "dopant's_move_ang": 0.23, "bonds_ang": ["O 2.229", "O 2.229", "O 2.316", "O 2.316", "O 2.433", "O 2.433"], "moment_bohr_magnetons": 0.94}]}, "lattice_strain": {"method": "r²SCAN in VASP 6.6.1 (our patched build): the doped cell's stress, less the undoped cell's and corrected for the plane waves' cutoff and the forces left on its atoms, over the host's stiffness. This is the strain that would free the cell, to first order, averaged over the dopant's orientations. It includes the free carriers' own effect. The bands below are at the undoped lattice, and the gap's further change is the undoped host's under this strain, in r²SCAN.", "known_error": "Against measured lattices, for 17 dopants in Si, Ge, diamond, GaAs, GaSb and two oxides, the median error in the strain over the dopants' density was 0.25 Å³, or 9%, with every sign right, which passed our check. In those oxides, Nb's in SrTiO₃ was 1% too large, and Sn's in In₂O₃ 37% too small. It has no layered host.", "mean_linear_strain_percent": 1.052, "by_axis_percent": {"across c": 1.013, "along c": 1.129}, "linear_strain_over_the_dopants'_density_ang3": 6.82, "gap's_further_change_eV": -0.133}, "bands": {"method": "Each method is a self-consistent run in VASP 6.6.1 (our patched build) on the structure above, with a Gaussian smearing of 0.08 eV and no spin–orbit coupling. Our own script unfolds its orbitals by projecting them on the host's Bloch states. A doped cell's band edge is where most of the weight of the host's edge state has gone, so the dopant's own states may lie in the gap beyond it. Where the dopant splits degenerate states, an edge or valley is the mean of those that fold onto one k-point of the cell. Changes are from the same cell with no dopant, and an edge's own shift is against the mean potential at the cores of the host's atoms beyond the dopant's neighbours. A share on an atom is that of the weight within all the atoms' spheres. Carriers count as free where over half of their orbital (or 35%, if that gives a whole number of them) lies on the host's few states nearest the edge, or nearly all on its nearest dozen, and the edge itself holds some. Two filled orbitals that share one such state evenly count as one. The plane waves reach 430 eV, with the PAW files Ce_GW, O_GW, Sn_d and Zn_GW. The undoped host's Fermi surface for that many carriers comes from fine k-meshes of its primitive cell, in the same method, at 0 K, and gives the rigid bands' values. The unfolded band's shift and slope at one pair of k-points then give the values with the dopant, and those with the same carriers in a uniform background in its place. Those points lie away from the array's Bragg planes, on HSE06's surface for the nearest of 0.5, 1, 2 or 3 carriers in the cell. An ordered array also slows an orbital just by mixing in the host's states that it folds nearby, as a random alloy wouldn't. So the slope is divided by that which the same mixture of up to 14 of the nearest would have in the rigid bands. The Fermi level and the edges keep the array's repulsion between those states, except among nearly level ones, whose mean is taken. The optical mass is ne²/ε₀ωp², with ωp unscreened, so a measured plasma edge lies lower by about √ε∞. It has no enhancement by phonons. None of these functionals has the carriers' dynamical screening, which narrows a real doped crystal's gap, and only the hybrid has part of their exchange. The absorption edge is the lowest vertical transition that the carriers don't block, whether or not it's allowed, with no excitons or band tails. The band that holds no carriers is taken to shift as its edge does. The array folds host states near the conduction edge onto each other, and the dopant's self-consistent potential mixes them. The scattering potential is the root-mean-square matrix element between those that first become nearly level, about 1.69 eV from the edge and 0.81 Å⁻¹ apart, times the cell's volume. Where a second band is nearly level at the same wavevector, the mean includes the element with it too, which may be zero by symmetry. In the Born approximation the rate of scattering between them goes as its square. It isn't a mobility, and says nothing of scattering between other states. It's left out where the dopant mixes them strongly with further levels. Levels are from the doped cell's valence edge, and their ranges are over the k-points that were run. The dopant's own are the states with over a quarter of their weight on it, within the energies that were looked at.", "known_error": "The masses missed our check against measured plasma energies: for 10 pairs of host and dopant, HSE06's median error was 32%, and the meta-GGAs' 19 to 34%. In HSE06, Mo in In₂O₃ got no mass, and counts as a miss. P in Ge was within 1%, Sn in In₂O₃ about 10% too light, C in GaAs 45% too heavy, and Nb in SrTiO₃ 65% too light. Two labs' masses for Al in ZnO themselves differ by a factor of 1.8. The rise of the absorption edge, or of the Fermi level over the valence edge, missed our check: for 10 donors in oxides and GaN, HSE06's was always above the measured one, by a median of 0.24 eV, or 82%, and the meta-GGAs' by 0.23 to 0.29 eV. It had the right order in 39 of the 41 pairs of one lab's samples that differ by over 0.05 eV. The gap's narrowing by carriers missed our check: for Si in β-Ga₂O₃ and Zn in GaAs, HSE06 gave only about 12% of that inferred from measurements, and the meta-GGAs about 5%. Which of a dopant's carriers are bound, and its own levels, weren't checked against measurements, and one dopant in a cell can't be a mixture of charge states. Mo on 6.25% of In₂O₃'s In sites has no free electrons here in HSE06, though measured Mo-doped films have 2 to 5×10²⁰ cm⁻³. In our tests on F in ZnO and Al in Si, a cutoff of 620 eV with finer grids moved the meta-GGAs' change of gap, Fermi level and mass by at most 1%. For Al in 54 atoms of Si, a finer k-mesh moved HSE06's by 3%, 1% and under 1%. The array's shape matters. For 147 dopants in two shapes of cell, scaled to one concentration, r²SCAN's change of gap differed by a median of 0.012 eV (28% of it), and for one in ten by over 0.04 eV, or more than its own size. Between two shapes of cell, for 120 donors and acceptors in r²SCAN, the dopant's effect on the Fermi level differed by a median of 0.006 eV (2% of its depth), and for one in ten by over 0.04 eV (9%). Its effect on the mass differed by under 4% of the mass for nine in ten. ", "HSE06, a screened hybrid": {"k_mesh": "2×2×2, shifted off Γ", "spin": "It was started with a moment, and the array's moments are all parallel. An edge's level is the two spins' mean.", "outcome": "Each dopant gives 1 free electron to the host's conduction band, or 1.5×10²¹ cm⁻³.", "moment_bohr_magnetons": {"cell": 1.1, "in_the_dopant's_sphere": 0.93, "in_its_neighbours'": -0.02}, "undoped_gap_eV": 3.226, "gap_change_eV": 0.003, "conduction_edge": {"shift_eV": -0.075, "weight_kept_percent": 92, "on_the_dopant_percent": 0.9, "minority_spin_over_majority_eV": 0.034}, "valence_edge": {"shift_eV": -0.078, "weight_kept_percent": 94, "on_the_dopant_percent": 0.3, "split_in_the_minority_spin_between": [{"shift_eV": -0.171, "weight_percent": 21}, {"shift_eV": -0.096, "weight_percent": 17}, {"shift_eV": -0.01, "weight_percent": 50}], "minority_spin_over_majority_eV": 0.003}, "free_electrons": {"with_the_dopant": {"fermi_level_above_the_conduction_edge_eV": 1.375, "fermi_level_above_the_valence_edge_eV": 4.604, "absorption_edge's_rise_eV": 1.374, "optical_mass_in_electron_masses": 0.441, "unscreened_plasma_energy_eV": 2.2}, "undoped_in_a_uniform_background": {"gap_change_eV": -0.165, "fermi_level_above_the_conduction_edge_eV": 1.439, "absorption_edge's_rise_eV": 1.273, "optical_mass_in_electron_masses": 0.436, "unscreened_plasma_energy_eV": 2.21}, "undoped_with_rigid_bands": {"fermi_level_above_the_conduction_edge_eV": 1.385, "absorption_edge's_rise_eV": 1.383, "optical_mass_in_electron_masses": 0.45, "optical_mass_by_axis": {"across c": 0.456, "along c": 0.439}, "unscreened_plasma_energy_eV": 2.17, "states_at_the_fermi_level_per_eV_cm3": 2.2e+21}}, "band_at_the_fermi_surface": {"slope_over_the_undoped_band's": 1.02, "with_only_the_seven_nearest_put_down_to_the_array": 1.01, "with_the_array's_own_slowing": 0.99, "weight_kept_percent": 93, "on_the_dopant_percent": 1.2, "mostly_in_its_shell": "f", "on_the_replaced_atom_when_undoped_percent": 1.9}, "scattering_potential_for_electrons_eV_ang3": 2.0, "impurity_bands_in_the_gap": [{"spin": "majority", "mean_eV": 2.23, "range_eV": [2.23, 2.24], "filled_percent": 100, "on_the_dopant_percent": 98, "on_its_neighbours_percent": 1, "can_hold_electrons": 1}], "dopant's_own_levels": [{"shell": "f", "lies": "in the gap", "spin": "majority", "mean_eV": 2.23, "range_eV": [2.23, 2.24], "filled_percent": 100, "on_the_dopant_percent": 98}], "energies_looked_at_eV": [-1.1, 6.7]}, "r²SCAN, a meta-GGA": {"k_mesh": "4×4×4, shifted off Γ", "spin": "It was started with a moment, and the array's moments are all parallel. An edge's level is the two spins' mean.", "outcome": "Each dopant gives 1 free electron to the host's conduction band, or 1.5×10²¹ cm⁻³.", "moment_bohr_magnetons": {"cell": 1.03, "in_the_dopant's_sphere": 0.89, "in_its_neighbours'": -0.03}, "undoped_gap_eV": 2.006, "gap_change_eV": 0.149, "conduction_edge": {"shift_eV": 0.081, "weight_kept_percent": 90, "on_the_dopant_percent": 1.1, "minority_spin_over_majority_eV": 0.009}, "valence_edge": {"shift_eV": -0.069, "weight_kept_percent": 94, "on_the_dopant_percent": 0.3, "split_in_the_minority_spin_between": [{"shift_eV": -0.135, "weight_percent": 36}, {"shift_eV": -0.008, "weight_percent": 54}], "minority_spin_over_majority_eV": 0.0}, "free_electrons": {"with_the_dopant": {"fermi_level_above_the_conduction_edge_eV": 1.308, "fermi_level_above_the_valence_edge_eV": 3.464, "absorption_edge's_rise_eV": 1.451, "optical_mass_in_electron_masses": 0.479, "unscreened_plasma_energy_eV": 2.11}, "undoped_in_a_uniform_background": {"gap_change_eV": -0.021, "fermi_level_above_the_conduction_edge_eV": 1.388, "absorption_edge's_rise_eV": 1.361, "optical_mass_in_electron_masses": 0.465, "unscreened_plasma_energy_eV": 2.14}, "undoped_with_rigid_bands": {"fermi_level_above_the_conduction_edge_eV": 1.38, "absorption_edge's_rise_eV": 1.374, "optical_mass_in_electron_masses": 0.467, "optical_mass_by_axis": {"across c": 0.473, "along c": 0.455}, "unscreened_plasma_energy_eV": 2.13, "states_at_the_fermi_level_per_eV_cm3": 2.2e+21}, "rigid_bands'_change_with_spin_orbit_coupling": {"fermi_level's_depth_eV": 0.0, "optical_mass_percent": 0}}, "band_at_the_fermi_surface": {"slope_over_the_undoped_band's": 0.97, "with_only_the_seven_nearest_put_down_to_the_array": 0.96, "with_the_array's_own_slowing": 0.95, "weight_kept_percent": 90, "on_the_dopant_percent": 3.3, "mostly_in_its_shell": "f", "on_the_replaced_atom_when_undoped_percent": 1.9}, "scattering_potential_for_electrons_eV_ang3": 9.0, "dopant's_own_levels": [{"shell": "f", "lies": "in the conduction band", "spin": "majority", "mean_eV": 3.08, "range_eV": [3.08, 3.09], "filled_percent": 100, "on_the_dopant_percent": 98}, {"shell": "f", "lies": "in the conduction band", "spin": "majority", "mean_eV": 4.21, "range_eV": [3.9, 4.31], "filled_percent": 0, "on_the_dopant_percent": 91}, {"shell": "f", "lies": "in the conduction band", "spin": "majority", "mean_eV": 4.89, "range_eV": [4.57, 5.1], "filled_percent": 0, "on_the_dopant_percent": 86}, {"shell": "f", "lies": "in the conduction band", "spin": "minority", "mean_eV": 5.02, "range_eV": [4.77, 5.25], "filled_percent": 0, "on_the_dopant_percent": 85}], "energies_looked_at_eV": [-1.1, 5.7]}, "TASK, a meta-GGA made for band gaps": {"k_mesh": "4×4×4, shifted off Γ", "spin": "It was started with a moment, and the array's moments are all parallel. An edge's level is the two spins' mean.", "outcome": "Each dopant gives 1 free electron to the host's conduction band, or 1.5×10²¹ cm⁻³.", "moment_bohr_magnetons": {"cell": 1.05, "in_the_dopant's_sphere": 0.96, "in_its_neighbours'": -0.03}, "undoped_gap_eV": 2.892, "gap_change_eV": 0.11, "conduction_edge": {"shift_eV": 0.037, "weight_kept_percent": 91, "on_the_dopant_percent": 1.0, "minority_spin_over_majority_eV": 0.016}, "valence_edge": {"shift_eV": -0.073, "weight_kept_percent": 94, "on_the_dopant_percent": 0.2, "split_in_the_minority_spin_between": [{"shift_eV": -0.181, "weight_percent": 15}, {"shift_eV": -0.114, "weight_percent": 19}, {"shift_eV": -0.043, "weight_percent": 14}, {"shift_eV": 0.0, "weight_percent": 41}], "minority_spin_over_majority_eV": 0.0}, "free_electrons": {"with_the_dopant": {"fermi_level_above_the_conduction_edge_eV": 1.222, "fermi_level_above_the_valence_edge_eV": 4.223, "absorption_edge's_rise_eV": 1.323, "optical_mass_in_electron_masses": 0.497, "unscreened_plasma_energy_eV": 2.07}, "undoped_in_a_uniform_background": {"gap_change_eV": -0.055, "fermi_level_above_the_conduction_edge_eV": 1.301, "absorption_edge's_rise_eV": 1.237, "optical_mass_in_electron_masses": 0.477, "unscreened_plasma_energy_eV": 2.11}, "undoped_with_rigid_bands": {"fermi_level_above_the_conduction_edge_eV": 1.286, "absorption_edge's_rise_eV": 1.278, "optical_mass_in_electron_masses": 0.483, "optical_mass_by_axis": {"across c": 0.489, "along c": 0.472}, "unscreened_plasma_energy_eV": 2.1, "states_at_the_fermi_level_per_eV_cm3": 2.3e+21}}, "band_at_the_fermi_surface": {"slope_over_the_undoped_band's": 0.97, "with_only_the_seven_nearest_put_down_to_the_array": 0.95, "with_the_array's_own_slowing": 0.94, "weight_kept_percent": 88, "on_the_dopant_percent": 4.0, "mostly_in_its_shell": "f", "on_the_replaced_atom_when_undoped_percent": 1.8}, "scattering_potential_for_electrons_eV_ang3": 11.0, "dopant's_own_levels": [{"shell": "f", "lies": "in the conduction band", "spin": "majority", "mean_eV": 3.74, "range_eV": [3.73, 3.78], "filled_percent": 100, "on_the_dopant_percent": 96}, {"shell": "f", "lies": "in the conduction band", "spin": "majority", "mean_eV": 4.86, "range_eV": [4.58, 5.17], "filled_percent": 0, "on_the_dopant_percent": 92}, {"shell": "f", "lies": "in the conduction band", "spin": "minority", "mean_eV": 5.67, "range_eV": [5.3, 6.35], "filled_percent": 0, "on_the_dopant_percent": 84}], "energies_looked_at_eV": [-1.1, 6.5]}, "LAK, a meta-GGA made for gaps and bonding": {"k_mesh": "4×4×4, shifted off Γ", "spin": "It was started with a moment, and the array's moments are all parallel. An edge's level is the two spins' mean.", "outcome": "Each dopant gives 1 free electron to the host's conduction band, or 1.5×10²¹ cm⁻³.", "moment_bohr_magnetons": {"cell": 1.05, "in_the_dopant's_sphere": 1.01, "in_its_neighbours'": -0.03}, "undoped_gap_eV": 2.263, "gap_change_eV": 0.161, "conduction_edge": {"shift_eV": 0.093, "weight_kept_percent": 90, "on_the_dopant_percent": 1.2, "minority_spin_over_majority_eV": 0.012}, "valence_edge": {"shift_eV": -0.068, "weight_kept_percent": 94, "on_the_dopant_percent": 0.2, "split_in_the_minority_spin_between": [{"shift_eV": -0.168, "weight_percent": 18}, {"shift_eV": -0.102, "weight_percent": 17}, {"shift_eV": -0.008, "weight_percent": 55}], "minority_spin_over_majority_eV": 0.001}, "free_electrons": {"with_the_dopant": {"fermi_level_above_the_conduction_edge_eV": 1.287, "fermi_level_above_the_valence_edge_eV": 3.712, "absorption_edge's_rise_eV": 1.442, "optical_mass_in_electron_masses": 0.479, "unscreened_plasma_energy_eV": 2.11}, "undoped_in_a_uniform_background": {"gap_change_eV": -0.008, "fermi_level_above_the_conduction_edge_eV": 1.366, "absorption_edge's_rise_eV": 1.351, "optical_mass_in_electron_masses": 0.461, "unscreened_plasma_energy_eV": 2.15}, "undoped_with_rigid_bands": {"fermi_level_above_the_conduction_edge_eV": 1.361, "absorption_edge's_rise_eV": 1.355, "optical_mass_in_electron_masses": 0.463, "optical_mass_by_axis": {"across c": 0.469, "along c": 0.45}, "unscreened_plasma_energy_eV": 2.14, "states_at_the_fermi_level_per_eV_cm3": 2.2e+21}}, "band_at_the_fermi_surface": {"slope_over_the_undoped_band's": 0.97, "with_only_the_seven_nearest_put_down_to_the_array": 0.95, "with_the_array's_own_slowing": 0.94, "weight_kept_percent": 88, "on_the_dopant_percent": 4.4, "mostly_in_its_shell": "f", "on_the_replaced_atom_when_undoped_percent": 2.0}, "dopant's_own_levels": [{"shell": "f", "lies": "in the conduction band", "spin": "majority", "mean_eV": 3.02, "range_eV": [3.01, 3.02], "filled_percent": 100, "on_the_dopant_percent": 99}, {"shell": "f", "lies": "in the conduction band", "spin": "majority", "mean_eV": 4.4, "range_eV": [4.17, 4.52], "filled_percent": 0, "on_the_dopant_percent": 90}, {"shell": "f", "lies": "in the conduction band", "spin": "majority", "mean_eV": 5.27, "range_eV": [4.85, 5.49], "filled_percent": 0, "on_the_dopant_percent": 81}, {"shell": "f", "lies": "in the conduction band", "spin": "minority", "mean_eV": 5.35, "range_eV": [5.06, 5.59], "filled_percent": 0, "on_the_dopant_percent": 84}], "energies_looked_at_eV": [-1.1, 5.9]}, "agreement": "The methods agree on the number of free carriers. At the undoped lattice the gap changes by no more than 0.01 eV in HSE06, and widens in r²SCAN, TASK and LAK. Against the rigid bands', the optical mass changes by no more than 8% in HSE06, r²SCAN, TASK and LAK."}, "run_times": ["PBEsol relaxation of a doped cell in VASP, 19 runs (28 to 56 atoms): 171 to 3,440 s each on 8 vCPUs (AMD EPYC, Intel Xeon).", "r²SCAN relaxation of a doped cell in VASP, 11 runs (28 to 56 atoms): 1,219 to 8,422 s each on 32 vCPUs (AMD EPYC, Intel Xeon).", "r²SCAN stress of the doped cell in VASP, 2 runs (56 atoms): 4,094 to 7,197 s each on 32 vCPUs (AMD EPYC).", "r²SCAN stress of the undoped cell in VASP (56 atoms): 788 s on 32 vCPUs (AMD EPYC).", "r²SCAN bands of the doped cell in VASP (56 atoms): 2,422 s on 32 vCPUs (Intel Xeon).", "r²SCAN bands of the undoped cell in VASP (56 atoms): 653 s on 32 vCPUs (AMD EPYC).", "r²SCAN bands of the undoped cell with carriers in a uniform background in VASP (56 atoms): 586 s on 32 vCPUs (Intel Xeon).", "TASK bands of the doped cell in VASP (56 atoms): 3,666 s on 32 vCPUs (Intel Xeon).", "TASK bands of the undoped cell in VASP (56 atoms): 487 s on 32 vCPUs (AMD EPYC).", "TASK bands of the undoped cell with carriers in a uniform background in VASP (56 atoms): 807 s on 32 vCPUs (Intel Xeon).", "LAK bands of the doped cell in VASP (56 atoms): 3,805 s on 32 vCPUs (AMD EPYC).", "LAK bands of the undoped cell in VASP (56 atoms): 460 s on 32 vCPUs (AMD EPYC).", "LAK bands of the undoped cell with carriers in a uniform background in VASP (56 atoms): 578 s on 32 vCPUs (Intel Xeon).", "HSE06 bands of the doped cell in VASP (56 atoms): 12,561 s on 32 vCPUs (AMD EPYC).", "HSE06 bands of the undoped cell in VASP (56 atoms): 4,533 s on 32 vCPUs (AMD EPYC).", "HSE06 bands of the undoped cell with carriers in a uniform background in VASP (56 atoms): 3,535 s on 32 vCPUs (Intel Xeon)."]}